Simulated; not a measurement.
{"formula": "RhPdCuGe", "space_group": "F-43m", "property": "Bader charges", "method": {"name": "r²SCAN, with Bader's analysis of the density", "program": "our DFT code", "known_error": "In our tests on over 100 crystals, our DFT code's and VASP's mean charges of an element differed by 0.01 e in the median, and by about 0.3 e at most, in perchlorates, where our DFT code's match a calculation with all the electrons."}, "notes": ["A Bader charge is not an oxidation state: in a salt it's usually smaller, and in an alloy it also counts how the atoms share the space.", "Our own script averages the atoms' charges, and gives any maximum of the density on a bond between two like atoms of a non-metal or metalloid to those atoms.", "Electrons between the atoms, as in an electride, count as an atom's unless the density has a maximum there."], "values": {"mean_charges_e": {"Rh": -0.39, "Pd": -0.31, "Cu": 0.27, "Ge": 0.44}, "mean_basin_volumes_Å3": {"Rh": 15.6, "Pd": 15.1, "Cu": 10.4, "Ge": 12.7}}, "structure": {"cell": {"a": 5.991}, "sites": [["Rh", "4a", 0, 0, 0], ["Pd", "4b", 0.5, 0.5, 0.5], ["Cu", "4c", 0.25, 0.25, 0.25], ["Ge", "4d", 0.75, 0.75, 0.75]], "relaxed_in": "r²SCAN", "starting_structure": "a calculated one from the Alexandria database"}, "ground_state": {"method": "r²SCAN", "program": "our DFT code", "energy_above_hull_meV_per_atom": 67, "magnetic_order": "none"}, "run_times": {"this_property": ["Our DFT code, r²SCAN single point with Bader charges (4 atoms, 16×16×16 k-mesh): 11 s on 4 vCPUs (AMD EPYC)."]}}